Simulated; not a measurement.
{"formula": "LaAl3O6", "space_group": "C2/c", "property": "band gap", "method": {"name": "HSE06, without phonons or spin–orbit coupling, but for the values that name the coupling", "program": "dft"}, "notes": ["Coordinates of k are in the reciprocal axes of the conventional cell."], "structure": {"cell": {"a": 10.789, "b": 8.885, "c": 6.231, "beta": 119.05}, "sites": [["La", "4e", 0, 0.1852, 0.25], ["Al", "4e", 0, 0.8083, 0.25], ["Al", "8f", 0.2044, 0.4411, 0.1755], ["O", "8f", 0.103, 0.2842, 0.0215], ["O", "8f", 0.1097, 0.0805, 0.6807], ["O", "8f", 0.1727, 0.4292, 0.4356]], "relaxed_in": "r²SCAN", "starting_structure": "a calculated one from the Alexandria database"}, "values": {"band_gap_eV": 5.71, "gap_type": "indirect", "valence_top_at": "zone-boundary point k = (1, 0, 0)", "conduction_bottom_at": "Γ", "least_direct_gap_eV": 5.78, "least_direct_gap_at": "Γ", "band_gap_with_spin_orbit_eV": 5.71}, "ground_state": {"method": "r²SCAN", "program": "dft", "energy_above_hull_meV_per_atom": 103, "band_gap_eV": 4.67, "magnetic_order": "none"}, "notes_on_the_results": {"notes": ["Spin–orbit coupling doesn't change the gap in r²SCAN on this structure, and so is taken not to change HSE06's."], "on_the_method": {"known_error": "In our tests on crystals other than halides to which it gave 4 to 6 eV, HSE06 missed 14 measured band gaps by 0.4 eV on average, nearly always too narrow, and 28 edges of absorption by as much, either way."}}, "run_times": {"this_property": ["HSE06 single point with band energies (20 atoms, 3×3×3 k-mesh, bands at 1 k-point): 29 s on 16 vCPUs (AMD EPYC).", "r²SCAN+SOC single point with band energies (20 atoms, 36 k-points, with a search for the band edges): 2.2 min on 16 vCPUs (AMD EPYC).", "Together these used 43 vCPU-minutes.", "Of these, the runs added for a study of the band edges with spin–orbit coupling used 35 vCPU-minutes."]}}